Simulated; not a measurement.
{"reaction": "[Y(C₃H₂O₄)(H₂O)₅]⁺ ⇌ [Y(C₃H₂O₄)(OH)(H₂O)₄] + H⁺", "what": "Loss of a proton from Y(III) with 1 × malonate, at a net charge of +1", "ligand": {"name": "malonate", "as_a_neutral_molecule": "C₃H₄O₄", "SMILES_without_its_movable_protons,_and_with_its_donors_numbered": "[O-:1]C(=[O:2])CC([O-:3])=[O:4]"}, "about": "An equilibrium in water at 25 °C and infinite dilution, of the sort that decides what wet etches, cleans and polishes dissolve and keep in solution. A complex here has one central atom, and is given in its lowest form found, with whatever number of bound waters that has. Ions and ligands are crossed to fill series, so many of these species would really precipitate, polymerise or react further, or form too slowly to be seen, and none of that is considered.", "series": ["Loss of a proton from M(III) with 1 × malonate, at a net charge of +1", "Loss of a proton from Y(III) with 1 × L, at a net charge of +1", "Loss of a proton from Y(III) with n × malonate, at a net charge of +3 − 2n", "Loss of a proton from Y(III) with 1 × malonate, at a net charge of q"], "method": {"solvent": "There are two models of the water, both inside a continuum. The fuller one gives each solute 12 explicit outer waters, beyond any that are bound to its centre. The other has no outer waters. The continuum has no hydrogen bonds, and hydrates small or highly charged ions too weakly, so without outer waters a reaction that neutralises charge is often too favourable by many powers of ten.", "structures": "The learned potential OrbMol-v2, with a cheap continuum and corrections from DFT, searched the number of bound waters, the donors, the protons' places, the shape and the conformation. The lowest forms were then relaxed in B3LYP-D4 by PySCF, in C-PCM water with SMD's radii, with def2-SVP on H to F, def2-TZVP on heavier atoms (less the main groups' f functions), and diffuse functions on N, chalcogens and halogens. They were ranked by their free energy in ωB97M-V, the main method, less 8 kJ/mol for each bound water, which is our estimate of its gain from outer waters. The lowest was given outer waters, as were any close second and any likely form with one or two more bound waters, which may last only among outer ones. The lowest of those was then taken, by that method and the potential's vibrations, or by DFT's own where those were in doubt. It's used in every method. The model with no outer waters uses the form from which that cluster was begun, which needn't be its own lowest. Except under its clusters, a species is described below as it is with no outer waters.", "outer_waters": "The learned potential searched about 250 arrangements of the outer waters on that form, and B3LYP-D4 relaxed the whole of the likeliest cluster in which the solute keeps its protons and ligands. Its vibrations are from one-sided differences of DFT's forces, less the potential's estimate of their anharmonic error. A solute X has the chemical potential of X(H₂O)₁₂, less that of (H₂O)₁₂ at a twelfth of the liquid's concentration. One minimum so stands for the liquid's many arrangements. Bound waters may come off as it relaxes, which leaves more than 12 outer ones, and those further ones are subtracted at water's own chemical potential. The solute's conformation isn't searched again among the waters, so it may keep an inner hydrogen bond that they would really open. A free ligand, or an ion with only water's ligands, usually has the mean of two or three independent searches. Any CCSD(T) value with outer waters is ωB97M-V's, plus what CCSD(T) changes in the reaction without them, in which each proton is for this counted as H₃O⁺ less H₂O. There is none if a species has another form among the waters.", "free_energies": "All methods share the terms for nuclear motion: a rigid rotor with B3LYP-D4's unscaled harmonic vibrations, from differences of its forces, with Grimme's free-rotor entropy for modes under about 100 cm⁻¹. Small imaginary wavenumbers, which waters' nearly free turns often give, count as real. The terms include the spin's multiplicity and the symmetry number, which for a complex and its clusters is that of its donors on the nearest ideal polyhedron, halved if it's chiral and its ligand isn't. A linear complex has the whole molecule's, if that is larger. Other forms, conformers and orbital degeneracy aren't counted. Solutes are at 1 mol/L, and water is the pure liquid.", "energies": "Final energies are single points by PySCF, in the def2-TZVPD basis with density fitting, in SMD's continuum of water at 25 °C, with SMD18's radii for Br and I and at least 2 Å for each metal. Elements past Kr have def2's scalar-relativistic core potentials, and there is no other relativity, no spin–orbit coupling and no counterpoise correction. The second continuum is C-PCM, with 1.2 times the van der Waals radii (1.32 Å for H, and at least 2.4 Å for metals) and no surface tensions. The values in a vacuum are on the same structures. There most ions with two or more negative charges don't bind their last electrons, which only the basis holds in. CCSD(T) is a composite estimate of its basis limit in a vacuum, with ωB97M-V's solvation energy added: Hartree–Fock in quadruple zeta, MP2's correlation extrapolated from triple and quadruple zeta (both by PySCF), and Psi4's DLPNO-CCSD(T) less its local MP2 in triple zeta, with its normal cut-offs, but for a tight one on pairs and looser ones on triples. The bases are jun-cc-pV(n+d)Z for H, B to F and Al to Cl, cc-pwCVnZ for the d block, and aug-cc-pwCVnZ less its highest diffuse shell for the heavier p block, with core potentials from Cu on. The d block's outer cores and the heavier p block's d shells are correlated, and other cores are frozen. On 14 small reactions of ours, the local approximation was 0.014 eV (0.6% of their mean size) from canonical CCSD(T) on average, and at most 0.04 eV (3%), and bound every complex a little too weakly.", "water": "With outer waters, a water molecule's chemical potential is the step from (H₂O)₁₂ to (H₂O)₁₃, by the means of about 16 searches of each. Without them, it's that of one molecule in the continuum, at 55.34 mol/L.", "protons": "With outer waters, the proton's chemical potential is calculated, as the step from (H₂O)₁₂ to H⁺(H₂O)₁₂. Without them it isn't calculated: its hydration free energy is −1112.5 kJ/mol, which Tissandier and colleagues derived from measurements (as given by Kelly, Cramer and Truhlar, J. Phys. Chem. B 111, 408).", "properties": "Charges, spins and Wiberg's bond orders are of ωB97M-V's orbitals in SMD, in intrinsic atomic orbitals that are built on the free atoms' Hartree–Fock orbitals. The frontier levels are that calculation's too, where the lowest empty one is often a diffuse state, and the dipole is about the centre of mass.", "tests": "Of 464 species that were searched again with twice the starts, 13 came out over 14 kJ/mol lower with outer waters, which is 2.5 powers of ten in a constant, and 13 as much higher. The largest fall was 25 kJ/mol. Of 925 searches of outer waters on ions that had several, 1 ended over 25 kJ/mol above their middle one, or the lower of two. Such a stray is left out, but wouldn't be noticed in a complex with a ligand, which nearly always has only one. In 189 reactions with no outer waters, ωB97M-V/def2-QZVPPD was 2.9 kJ/mol from the main method on average (4.2% of their free energies' mean size). In 189 reactions with no outer waters, ωB97M-V by Psi4 was 0.9 kJ/mol from the main method on average (1.3% of their free energies' mean size).", "runs": "The runs below include those on rival forms, whose warnings needn't apply to the forms that are used."}, "results": [{"model": "with 12 outer waters", "equation": "[Y(C₃H₂O₄)(H₂O)₅]⁺ ⇌ [Y(C₃H₂O₄)(OH)(H₂O)₄] + H⁺", "known_error": "Against 183 pKa values of complexes and oxoacids that were measured, or follow from measured constants, ωB97M-V's values with 12 outer waters were 1.6 powers of ten off on average (26% of their mean size), with a mean error of −0.3. The other methods' average misses were: PBE0-D3(BJ) 2.2, r²SCAN-D4 2.6, CCSD(T) 2.1 (on 81). Between like-charged cases that differ only in the ion or the ligand, the 1548 changes were off by 55% of their measured mean size, and 90% of the 1221 of a power of ten or more had the right sign. Within one oxidation state, the 563 changes were off by 80% of their measured mean size, and 85% of the 362 of a power of ten or more had the right sign. The check of ωB97M-V, whose marks were 2 powers of ten, 50% and 85%, was missed. For the 50 with this case's charges, the mean error was −0.1, with a standard deviation of 2.5. Too few have this ion or this ligand to give an error for those.", "scatter": "Independent searches of one solute's outer waters scatter by about 6 kJ/mol, which here is a standard deviation of about 1.4 in the value.", "pKa": {"ωB97M-V": 9.8, "PBE0-D3(BJ)": 8.0, "r²SCAN-D4": 7.2, "CCSD(T)": 10.4}, "agreement": "The 4 methods agree in sign, and span 3.2, or 33% of ωB97M-V's value. They share the structures and the model of the water, whose errors aren't in that spread."}, {"model": "with no outer waters", "equation": "[Y(C₃H₂O₄)(H₂O)₅]⁺ ⇌ [Y(C₃H₂O₄)(OH)(H₂O)₄] + H⁺", "known_error": "Against 184 pKa values of complexes and oxoacids that were measured, or follow from measured constants, ωB97M-V's values with no outer waters were 3.7 powers of ten off on average (61% of their mean size), with a mean error of −1.6. The other methods' average misses were: PBE0-D3(BJ) 3.7, r²SCAN-D4 3.6, LC-ωPBE-D3(BJ) 3.8, CCSD(T) 4.3 (on 98). Between like-charged cases that differ only in the ion or the ligand, the 1583 changes were off by 91% of their measured mean size, and 87% of the 1256 of a power of ten or more had the right sign. Within one oxidation state, the 564 changes were off by 118% of their measured mean size, and 85% of the 363 of a power of ten or more had the right sign. The check of ωB97M-V, whose marks were 2 powers of ten, 50% and 85%, was missed. For the 50 with this case's charges, the mean error was −2.6, with a standard deviation of 3.1. Too few have this ion or this ligand to give an error for those.", "pKa": {"ωB97M-V": 8.5, "PBE0-D3(BJ)": 11.2, "r²SCAN-D4": 9.6, "LC-ωPBE-D3(BJ)": 11.6, "CCSD(T)": 10.8}, "agreement": "The 5 methods agree in sign, and span 3.1, or 36% of ωB97M-V's value. They share the structures and the model of the water, whose errors aren't in that spread.", "in_another_continuum": {"ωB97M-V in C-PCM": 4.2}}], "free_energy's_parts_kJ_per_mol": {"ωB97M-V energy in a vacuum": 984.4, "ωB97M-V SMD solvation": 224.3, "the protons' cited hydration": -1112.5, "B3LYP-D4 nuclear motion, with spin and symmetry": -47.8, "total with no outer waters": 48.4, "ωB97M-V change to the model with outer waters": 7.6, "total with 12 outer waters": 56.0}, "species": [{"species": "[Y(C₃H₂O₄)(H₂O)₅]⁺", "spin": "singlet", "coordination_number": 7, "shape": "capped trigonal prismatic", "opposite_each_other": ["H₂O and H₂O"], "bonds_to_the_centre": [{"donor": "carboxyl O of C₃H₂O₄", "B3LYP-D4_lengths_Å": [2.247, 2.248], "ωB97M-V_bond_orders": [0.46, 0.46]}, {"donor": "H₂O", "B3LYP-D4_lengths_Å": [2.377, 2.379, 2.391, 2.411, 2.411], "ωB97M-V_bond_orders": [0.33, 0.33, 0.32, 0.3, 0.31]}], "ωB97M-V_charges_e": {"Y": 1.5, "C₃H₂O₄": -1.41, "H₂O, on average": 0.18}, "most_positive_proton": {"on": "O", "ωB97M-V_charge_e": 0.439, "B3LYP-D4_bond_length_Å": 0.971}, "ωB97M-V_levels_eV": {"highest filled": -9.903, "lowest empty": 0.4}, "ωB97M-V_dipole_D": 29.43, "ωB97M-V_SMD_solvation_energy_kJ_per_mol": -583.7, "CCSD_T1_diagnostic": 0.0144, "B3LYP-D4_zero_point_energy_kJ_per_mol": 453.3, "symmetry_number": 0.5, "searched": {"relaxations by the learned potential": 220, "constitutions ranked by DFT": 32, "forms that DFT began to relax": 9}, "other_forms": [{"form": "[Y(C₃H₂O₄)(H₂O)₇]⁺", "spin": "singlet", "shape": "square antiprismatic", "donors": {"carboxyl O of C₃H₂O₄": 1, "H₂O": 7}, "free_energy_above_it_with_no_outer_waters_kJ_per_mol": {"ωB97M-V": 14.0, "PBE0-D3(BJ)": 18.3, "r²SCAN-D4": 7.1, "LC-ωPBE-D3(BJ)": 23.4}}, {"form": "[Y(C₃H₂O₄)(H₂O)₈]⁺", "spin": "singlet", "shape": "tricapped trigonal prismatic", "donors": {"carboxyl O of C₃H₂O₄": 1, "H₂O": 8}, "free_energy_above_it_with_no_outer_waters_kJ_per_mol": {"ωB97M-V": 29.9, "PBE0-D3(BJ)": 39.1, "r²SCAN-D4": 20.5, "LC-ωPBE-D3(BJ)": 46.9}}], "B3LYP-D4_harmonic_wavenumbers_cm⁻¹": "43i 20 42 47 53 66 81 87 93 102 113 117 125 132 137 140 146 163 198 216 223 237 249 259 267 286 299 306 309 322 324 395 443 450 450 462 466 480 565 655 710 813 956 971 974 1158 1286 1336 1402 1422 1561 1565 1565 1571 1573 1602 1624 3047 3159 3749 3751 3752 3755 3758 3828 3829 3832 3833 3836", "B3LYP-D4_atoms_Å": "Y 0.000 0.000 0.000; O 1.383 1.213 1.293; C 2.474 1.863 1.096; O 3.126 2.393 2.011; C 2.961 2.010 -0.347; C 2.979 0.724 -1.172; O 1.905 0.018 -1.193; O 4.003 0.424 -1.808; H 3.952 2.476 -0.358; H 2.252 2.695 -0.846; O 0.479 -2.328 0.026; O -0.602 -0.515 2.256; O -2.372 -0.432 -0.024; O -0.672 -0.378 -2.284; O -0.772 2.199 -0.478; H 0.887 -2.727 -0.759; H -0.186 -2.964 0.337; H 0.081 -0.419 2.939; H -1.106 -1.313 2.484; H -2.860 -0.562 0.805; H -2.771 -1.038 -0.668; H -0.001 -0.158 -2.951; H -1.510 -0.023 -2.622; H -1.359 2.362 -1.234; H -0.107 2.906 -0.498", "forms_compared_with_outer_waters": {"about": "Each is from its own search, and as DFT left it. Their free energies are by ωB97M-V and the learned potential's vibrations, and are unsure by about 10 kJ/mol. ", "forms": [{"form": "[Y(C₃H₂O₄)(H₂O)₅]⁺", "spin": "singlet", "shape": "capped trigonal prismatic", "donors": {"carboxyl O of C₃H₂O₄": 2, "H₂O": 5}, "free_energy_kJ_per_mol": 0}, {"form": "[Y(C₃H₂O₄)(H₂O)₈]⁺", "spin": "singlet", "shape": "tricapped trigonal prismatic", "donors": {"carboxyl O of C₃H₂O₄": 1, "H₂O": 8}, "free_energy_kJ_per_mol": 18}, {"form": "[Y(C₃H₂O₄)(H₂O)₇]⁺", "spin": "singlet", "shape": "square antiprismatic", "donors": {"carboxyl O of C₃H₂O₄": 1, "H₂O": 7}, "free_energy_kJ_per_mol": 20}, {"form": "[Y(C₃H₂O₄)(H₂O)₈]⁺", "spin": "singlet", "shape": "capped square antiprismatic", "donors": {"carboxyl O of C₃H₂O₄": 1, "H₂O": 8}, "free_energy_kJ_per_mol": 34}]}, "its_clusters_with_outer_waters": [{"hydrogen_bonds_given_to_the_outer_waters": 10, "hydrogen_bonds_taken_from_them": 6, "ωB97M-V_charge_on_them_e": 0.32, "B3LYP-D4_bonds_to_the_centre_Å": {"carboxyl O of C₃H₂O₄": [2.266, 2.29], "H₂O": [2.348, 2.368, 2.384, 2.397, 2.415]}, "ωB97M-V_chemical_potential_less_that_with_no_outer_waters_kJ_per_mol": -37.8}], "the_first_cluster's_B3LYP-D4_atoms_Å": "Y 0.000 0.000 0.000; O 1.378 1.361 1.175; C 2.387 2.102 0.976; O 2.766 2.958 1.816; C 3.168 1.999 -0.328; C 3.021 0.726 -1.148; O 1.841 0.258 -1.336; O 4.037 0.215 -1.657; H 4.228 2.202 -0.132; H 2.797 2.823 -0.964; O 0.433 -2.279 -0.367; O 0.276 -0.980 2.156; O -2.244 -0.445 0.713; O -1.054 -0.309 -2.151; O -0.910 2.148 -0.410; H 0.624 -2.656 -1.270; H -0.231 -2.844 0.082; H 0.122 -0.394 2.941; H -0.266 -1.779 2.286; H -2.457 0.109 1.519; H -3.029 -0.398 0.115; H -0.407 -0.273 -2.902; H -1.722 0.397 -2.325; H -1.727 2.138 -0.957; H -1.104 2.682 0.402; O -1.422 3.452 1.915; H -1.783 4.351 1.908; H -0.644 3.472 2.528; O -1.556 -3.053 1.368; H -2.228 -3.737 1.498; H -2.039 -2.223 1.151; O 3.607 -2.127 -3.023; H 3.735 -1.264 -2.550; H 3.872 -1.954 -3.939; O 0.976 -0.045 -3.916; H 1.490 -0.004 -3.077; H 1.307 -0.833 -4.373; O 4.968 4.555 1.406; H 4.178 3.982 1.555; H 5.009 5.126 2.187; O -0.220 0.715 4.204; H -0.025 0.456 5.117; H 0.186 1.609 4.074; O -2.641 1.115 2.850; H -2.369 1.997 2.510; H -1.900 0.879 3.451; O 1.116 -3.222 -2.767; H 0.541 -2.842 -3.448; H 2.003 -2.800 -2.911; O 0.735 3.202 3.583; H 1.539 3.143 2.997; H 0.935 3.867 4.259; O -2.998 1.614 -2.117; H -3.389 2.085 -2.867; H -3.676 0.974 -1.793; O -4.326 -0.504 -1.059; H -5.227 -0.721 -0.777; H -3.975 -1.298 -1.538; O -2.826 -2.449 -2.226; H -2.101 -1.784 -2.270; H -3.004 -2.690 -3.147"}, {"species": "[Y(C₃H₂O₄)(OH)(H₂O)₄]", "spin": "singlet", "coordination_number": 7, "shape": "pentagonal bipyramidal", "opposite_each_other": ["H₂O and OH"], "bonds_to_the_centre": [{"donor": "carboxyl O of C₃H₂O₄", "B3LYP-D4_lengths_Å": [2.296, 2.297], "ωB97M-V_bond_orders": [0.41, 0.41]}, {"donor": "OH", "B3LYP-D4_lengths_Å": [2.106], "ωB97M-V_bond_orders": [0.83]}, {"donor": "H₂O", "B3LYP-D4_lengths_Å": [2.431, 2.436, 2.447, 2.461], "ωB97M-V_bond_orders": [0.29, 0.27, 0.28, 0.28]}], "ωB97M-V_charges_e": {"Y": 1.35, "C₃H₂O₄": -1.47, "H₂O, on average": 0.16, "OH": -0.52}, "most_positive_proton": {"on": "O", "ωB97M-V_charge_e": 0.433, "B3LYP-D4_bond_length_Å": 0.97}, "ωB97M-V_levels_eV": {"highest filled": -9.773, "lowest empty": 0.484}, "ωB97M-V_dipole_D": 28.83, "ωB97M-V_SMD_solvation_energy_kJ_per_mol": -359.4, "CCSD_T1_diagnostic": 0.0149, "B3LYP-D4_zero_point_energy_kJ_per_mol": 420.8, "symmetry_number": 1, "searched": {"relaxations by the learned potential": 220, "constitutions ranked by DFT": 32, "forms that DFT began to relax": 9}, "other_forms": [{"form": "[Y(C₃H₂O₄)(OH)(H₂O)₅]", "spin": "singlet", "shape": "dodecahedral", "donors": {"carboxyl O of C₃H₂O₄": 2, "H₂O": 5, "OH": 1}, "free_energy_above_it_with_no_outer_waters_kJ_per_mol": {"ωB97M-V": 14.4, "PBE0-D3(BJ)": 18.9, "r²SCAN-D4": 10.0, "LC-ωPBE-D3(BJ)": 20.9}}, {"form": "[Y(C₃H₂O₄)(OH)(H₂O)₆]", "spin": "singlet", "shape": "dodecahedral", "donors": {"carboxyl O of C₃H₂O₄": 1, "H₂O": 6, "OH": 1}, "free_energy_above_it_with_no_outer_waters_kJ_per_mol": {"ωB97M-V": 23.7, "PBE0-D3(BJ)": 27.0, "r²SCAN-D4": 16.5, "LC-ωPBE-D3(BJ)": 34.3}}], "B3LYP-D4_harmonic_wavenumbers_cm⁻¹": "21 44 46 58 65 72 82 90 94 101 110 118 129 132 136 151 158 174 194 204 209 231 248 259 277 279 288 312 319 344 398 407 447 459 471 488 520 565 658 707 815 957 969 975 1159 1285 1349 1404 1435 1555 1558 1573 1580 1593 1612 3052 3157 3751 3753 3760 3761 3832 3834 3837 3839 3897", "B3LYP-D4_atoms_Å": "Y 0.000 0.000 0.000; O 0.180 2.286 -0.125; C -0.086 3.263 0.659; O -0.024 4.458 0.313; C -0.469 2.929 2.102; C -1.573 1.881 2.253; O -1.442 0.783 1.608; O -2.534 2.124 3.009; H -0.744 3.843 2.637; H 0.434 2.506 2.577; O 1.888 0.198 1.527; O 1.664 0.591 -1.694; O 1.117 -2.082 -0.687; O -1.486 -0.322 -1.458; O -0.512 -1.800 1.552; H 2.418 -0.582 1.758; H 2.524 0.919 1.401; H 1.838 1.546 -1.663; H 2.534 0.161 -1.678; H 1.715 -2.503 -0.049; H 1.600 -2.080 -1.528; H -1.968 -0.576 -2.250; H -1.257 -1.564 2.128; H -0.704 -2.689 1.215", "forms_compared_with_outer_waters": {"about": "Each is from its own search, and as DFT left it. Their free energies are by ωB97M-V and the learned potential's vibrations, and are unsure by about 10 kJ/mol. ", "forms": [{"form": "[Y(C₃H₂O₄)(OH)(H₂O)₄]", "spin": "singlet", "shape": "capped trigonal prismatic", "donors": {"carboxyl O of C₃H₂O₄": 2, "H₂O": 4, "OH": 1}, "free_energy_kJ_per_mol": 0}, {"form": "[Y(C₃H₂O₄)(OH)(H₂O)₆]", "spin": "singlet", "shape": "dodecahedral", "donors": {"carboxyl O of C₃H₂O₄": 1, "H₂O": 6, "OH": 1}, "free_energy_kJ_per_mol": 4}]}, "its_clusters_with_outer_waters": [{"hydrogen_bonds_given_to_the_outer_waters": 8, "hydrogen_bonds_taken_from_them": 6, "ωB97M-V_charge_on_them_e": 0.13, "B3LYP-D4_bonds_to_the_centre_Å": {"carboxyl O of C₃H₂O₄": [2.303, 2.333], "OH": [2.26], "H₂O": [2.355, 2.372, 2.397, 2.465]}, "ωB97M-V_chemical_potential_less_that_with_no_outer_waters_kJ_per_mol": -37.3}], "the_first_cluster's_B3LYP-D4_atoms_Å": "Y 0.000 0.000 0.000; O 0.270 2.231 0.506; C -0.356 3.056 1.246; O -0.064 4.275 1.309; C -1.476 2.539 2.141; C -2.474 1.557 1.531; O -2.107 0.844 0.539; O -3.600 1.455 2.066; H -2.017 3.376 2.599; H -0.985 1.986 2.963; O 1.748 -0.072 1.639; O 1.619 0.810 -1.533; O 1.167 -2.123 -0.455; O -1.007 -0.619 -1.926; O -0.860 -1.384 1.700; H 1.872 -0.897 2.170; H 2.651 0.219 1.368; H 2.256 1.531 -1.309; H 2.084 0.207 -2.159; H 2.154 -2.003 -0.432; H 0.970 -2.416 -1.376; H -1.177 0.121 -2.528; H -1.777 -1.363 2.079; H -0.511 -2.298 1.798; O -3.387 -1.337 2.692; H -3.761 -1.946 2.016; H -3.669 -0.436 2.430; O -3.958 -3.094 0.613; H -4.848 -3.428 0.423; H -3.785 -2.377 -0.065; O 0.484 -2.364 -3.084; H -0.006 -3.052 -3.555; H -0.193 -1.683 -2.732; O 0.345 -3.863 1.509; H -0.481 -4.345 1.255; H 0.664 -3.414 0.693; O 2.829 -1.016 -3.199; H 2.025 -1.573 -3.347; H 3.146 -0.752 -4.076; O -2.034 -5.045 0.841; H -2.728 -4.350 0.717; H -2.003 -5.522 -0.002; O -3.478 -1.023 -0.992; H -3.311 -0.332 -0.315; H -2.590 -1.016 -1.451; O 2.310 4.943 0.222; H 2.140 5.634 -0.436; H 1.412 4.700 0.583; O 3.846 -1.719 -0.676; H 4.048 -0.877 -0.211; H 3.707 -1.465 -1.612; O 2.016 -2.350 3.154; H 2.906 -2.732 3.128; H 1.444 -3.006 2.701; O 4.202 0.684 0.714; H 4.933 0.893 1.314; H 4.030 1.502 0.183; O 3.431 2.748 -0.864; H 3.028 3.576 -0.479; H 4.025 3.042 -1.570"}], "run_times": ["a search by a learned potential (OrbMol-v2, with a cheap continuum), with single points and forces by B3LYP-D4 in C-PCM water in PySCF, 2 runs (33 to 34 atoms): 937 to 963 s each on 16 vCPUs (Intel Xeon).", "relaxation of the likeliest forms by B3LYP-D4 in C-PCM water, in PySCF, 2 runs (33 to 34 atoms): 1,290 to 1,555 s each on 16 vCPUs (AMD EPYC).", "a search by a learned potential (OrbMol-v2, with a cheap continuum), with single points by B3LYP-D4 in C-PCM water in PySCF (3 atoms): 18 s on 8 vCPUs (AMD EPYC).", "relaxation of the likeliest forms by B3LYP-D4 in C-PCM water, in PySCF (3 atoms): 17 s on 4 vCPUs (AMD EPYC).", "vibrations by B3LYP-D4 in C-PCM water, in PySCF (3 atoms): 5 s on 4 vCPUs (AMD EPYC).", "def2-TZVPD single points in PySCF, in four functionals in SMD water, and in ωB97M-V also in C-PCM and a vacuum, 4 runs (3 to 25 atoms): 11 to 1,370 s each on 4 vCPUs (AMD EPYC).", "def2-TZVPD single points in PySCF, in four functionals in SMD water, and in ωB97M-V also in C-PCM and a vacuum, 5 runs (27 to 34 atoms): 722 to 1,342 s each on 8 vCPUs (AMD EPYC, Intel Xeon).", "vibrations by B3LYP-D4 in C-PCM water, in PySCF, 5 runs (24 to 31 atoms): 1,163 to 2,273 s each on 16 vCPUs (AMD EPYC, Intel Xeon).", "vibrations by B3LYP-D4 in C-PCM water, in PySCF (34 atoms): 1,738 s on 32 vCPUs (AMD EPYC).", "a search for forms with more bound waters by a learned potential (OrbMol-v2, with a cheap continuum), with single points by B3LYP-D4 in C-PCM water in PySCF, 2 runs (33 to 34 atoms): 149 to 160 s each on 8 vCPUs (AMD EPYC, Intel Xeon).", "a search of outer waters by a learned potential (OrbMol-v2, with a cheap continuum), 7 runs (60 to 70 atoms): 930 to 2,074 s each on 32 vCPUs (AMD EPYC, Intel Xeon).", "relaxation with outer waters by B3LYP-D4 in C-PCM water, in PySCF, 7 runs (60 to 70 atoms): 695 to 2,265 s each on 32 vCPUs (AMD EPYC, Intel Xeon).", "def2-TZVPD single points in PySCF, in three functionals in SMD water, 4 runs (60 to 67 atoms): 939 to 1,819 s each on 32 vCPUs (AMD EPYC, Intel Xeon).", "def2-TZVPD single points in PySCF, in three functionals in SMD water, 3 runs (69 to 70 atoms): 1,321 to 1,512 s each on 60 vCPUs (AMD EPYC, Intel Xeon).", "vibrations with outer waters by B3LYP-D4 in C-PCM water, in PySCF, 6 runs (60 to 61 atoms): 2,346 to 3,442 s each on 32 vCPUs (AMD EPYC, Intel Xeon)."]}